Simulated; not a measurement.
{"formula": "CaLa4Y3S8", "space_group": "R-3m", "property": "Bader charges", "method": {"name": "r²SCAN, with Bader's analysis of the density", "program": "our DFT code", "known_error": "In our tests on over 100 crystals, our DFT code's and VASP's mean charges of an element differed by 0.01 e in the median, and by about 0.3 e at most, in perchlorates, where our DFT code's match a calculation with all the electrons."}, "notes": ["A Bader charge is not an oxidation state: in a salt it's usually smaller, and in an alloy it also counts how the atoms share the space.", "Our own script averages the atoms' charges, and gives any maximum of the density on a bond between two like atoms of a non-metal or metalloid to those atoms.", "Electrons between the atoms, as in an electride, count as an atom's unless the density has a maximum there."], "values": {"mean_charges_e": {"Ca": 1.44, "La": 1.51, "Y": 1.82, "S": -1.61}, "mean_basin_volumes_Å3": {"Ca": 12.9, "La": 22.9, "Y": 15.4, "S": 28.0}}, "structure": {"cell": {"a": 8.042, "c": 20.081}, "sites": [["Ca", "3a", 0, 0, 0], ["La", "3b", 0, 0, 0.5], ["La", "9d", 0.5, 0, 0.5], ["Y", "9e", 0.5, 0, 0], ["S", "6c", 0, 0, 0.2569], ["S", "18h", 0.1657, 0.8343, 0.5901]], "relaxed_in": "r²SCAN", "starting_structure": "a calculated one from the Alexandria database"}, "ground_state": {"method": "r²SCAN", "program": "our DFT code", "energy_above_hull_meV_per_atom": 16, "magnetic_order": "none"}, "run_times": {"this_property": ["Our DFT code, r²SCAN single point with Bader charges (16 atoms, 700 k-points): 20 s on 16 vCPUs (AMD EPYC)."]}}